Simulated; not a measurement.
{"formula": "ZrSeS", "space_group": "P3m1", "property": "the gap and the moments in a hybrid functional", "method": {"name": "a hybrid functional, starting from the crystal as relaxed in r²SCAN+rVV10", "program": "dft", "settings": {"hybrid": "B3LYP"}, "run_in": "B3LYP", "as_run": ["The DFT code calculated the crystal as relaxed in r²SCAN+rVV10, with no atom moved, in B3LYP, which has 20% exact exchange at every range, with parameters fitted to molecules."], "in_general": "Bands and any moments are made self-consistent in the hybrid from the ground state's magnetic order, with atoms held and without spin–orbit coupling. The less a crystal screens, the more exact exchange it needs. In our tests against 125 nonmagnetic solids' measured gaps, HSE06 was mostly nearer where PBE0 gave under 5 eV, which averaged 0.5 too wide. PBE0 was nearer above. Beyond 6.5 eV both fell short. The DFT code gives the levels and the moments, and our own scripts find the band edges among them.", "caveats": ["Real crystals have S and Se mixed at random. This is an ordered model, with S on one side of each layer and Se on the other."]}, "notes": ["The DFT code calculated the crystal as relaxed in r²SCAN+rVV10, with no atom moved, in B3LYP, which has 20% exact exchange at every range, with parameters fitted to molecules."], "values": {"band_gap_by_B3LYP_in_eV": 1.73}, "structure": {"cell": {"a": 3.731, "c": 6.029}, "sites": [["Zr", "1a", 0, 0, 0], ["Se", "1b", "1/3", "2/3", 0.2686], ["S", "1c", "2/3", "1/3", 0.7697]], "relaxed_in": "r²SCAN+rVV10", "starting_structure": "a calculated one from the Materials Project"}, "notes_on_the_results": {"notes": ["Band gap (B3LYP): 1.73 eV, indirect, from Γ to L. The least direct gap is 2.39 eV, at Γ. r²SCAN+rVV10's own gap is 0.91 eV, and its least direct gap is 1.56 eV."]}, "run_times": {"this_calculation": ["B3LYP single point (3 atoms, 243 k-points): 11 s on 16 vCPUs (AMD EPYC).", "B3LYP single point with band energies (3 atoms, 243 k-points, bands at 3 k-points): 23 s on 16 vCPUs (Intel Xeon).", "Together these used 9.1 vCPU-minutes."]}}